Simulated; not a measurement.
{"formula": "Ag5PuBr12", "space_group": "C2/m", "property": "Bader charges", "method": {"name": "r²SCAN+rVV10, with Bader's analysis of the density", "program": "our DFT code", "known_error": "In our tests on over 100 crystals, our DFT code's and VASP's mean charges of an element differed by 0.01 e in the median, and by about 0.3 e at most, in perchlorates, where our DFT code's match a calculation with all the electrons."}, "notes": ["Sites are numbered by element in the order of the structure's list, and are given only where an element's atoms differ by 0.05 e or more.", "A Bader charge is not an oxidation state: in a salt it's usually smaller, and in an alloy it also counts how the atoms share the space.", "Our own script averages the atoms' charges, and gives any maximum of the density on a bond between two like atoms of a non-metal or metalloid to those atoms.", "The values leave out spin–orbit coupling.", "The remaining notes are on the crystal's structure and ground state.", "A partly filled 5f shell has several states in r²SCAN, and a calculation can end in one that is up to 0.1 eV per atom above the lowest, with another gap and another ranking of the magnetic orders.", "r²SCAN puts the filled 5f levels of plutonium too high and the empty ones too low, so the real gap may be much wider than r²SCAN's, as it was by 1.5 to 2 eV in our tests of three dioxides.", "r²SCAN+rVV10 can choose the wrong magnetic order, or give one to a crystal that really has none."], "caution": "The crystal's structure or ground state is in some doubt; see the notes after the results.", "values": {"mean_charges_e": {"Ag": 0.61, "Pu": 2.04, "Br": -0.43}, "charges_of_unlike_sites_e": {"Ag1": 0.66, "Ag2": 0.67, "Ag3": 0.53, "Br1": -0.5, "Br2": -0.34, "Br3": -0.51, "Br4": -0.35}, "mean_basin_volumes_Å3": {"Ag": 18.3, "Pu": 19.2, "Br": 32.8}}, "structure": {"cell": {"a": 6.688, "b": 12.122, "c": 12.561, "beta": 97.3}, "sites": [["Ag", "2a", 0, 0, 0], ["Ag", "4g", 0, 0.3332, 0], ["Ag", "4h", 0, 0.1621, 0.5], ["Pu", "2d", 0, 0.5, 0.5], ["Br", "4i", 0.1391, 0, 0.3634], ["Br", "4i", 0.2788, 0, 0.877], ["Br", "8j", 0.129, 0.3365, 0.3686], ["Br", "8j", 0.222, 0.1672, 0.1238]], "relaxed_in": "r²SCAN+rVV10", "starting_structure": "a calculated one from the Alexandria database"}, "ground_state": {"method": "r²SCAN+rVV10", "program": "our DFT code", "energy_above_hull_meV_per_atom": 29, "magnetic_order": "antiferromagnetic"}, "notes_on_the_results": {"notes": ["The remaining notes are on the crystal's structure and ground state.", "The ground state's moments on plutonium are the spins alone, without the orbital moments that spin–orbit coupling brings. The real moments on plutonium, and their order, may be quite different, or they may vanish.", "The ground state's band edges weren't searched for again with spin–orbit coupling, so its gap with that may be too wide."]}, "run_times": {"this_property": ["Our DFT code, r²SCAN+rVV10 single point with Bader charges (36 atoms, 96 k-points, spin-polarised): 5.7 min on 16 vCPUs (Intel Xeon)."]}}